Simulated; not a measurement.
{"formula": "Y3Rh", "space_group": "Pnma", "property": "orbital make-up of the electronic states", "method": {"name": "r²SCAN, with Löwdin's projections of the states", "program": "our DFT code", "known_error": "In our tests on 61 crystals, our DFT code and VASP agreed within 0.05 eV on a centre and 1 point on a share nine times in ten, but another choice of orbitals often changes a share by 10 to 60% of itself, and typically moves a centre by 0.1 eV, or by 0.3 for an early metal's d and 0.7 for a metal's p."}, "notes": ["Our DFT code projects the states on free atoms' orbitals, made orthogonal by Löwdin's method, and our own script averages over energy, so counts and shares are approximate.", "A shell's centre is the mean energy of the middle 80% of its filled states, over all its element's atoms, and its marks are the means around their 10% and 90% points. Its count includes its share of the bonds, so a formally empty shell has one too.", "Energies are from the Fermi level, and states are counted down to −12 eV, or −17 for Y 4d. A shell may have gaps between its marks, so its centre is a mean and needn't be a level. Weight in a distant band can pull a mark far out, and the centre too.", "Densities of states are of both spins, and are converged to about 5%, except beside narrow peaks and in dips. Those at the Fermi level are averaged over about 0.1 eV, so beside a steep edge they take in its tail.", "The rest of the states lies in shells that aren't named, such as most elements' outer s, or in no orbital, as between the atoms. Most metals' empty p shells aren't projected on, so their neighbours' counts and shares take in part of that weight.", "The d shell of Y is wide enough to take in part of the neighbours' states, so its weight in the filled states and at the Fermi level can be too high."], "caution": "The crystal's structure or ground state is in some doubt; see the notes after the results.", "structure": {"cell": {"a": 7.149, "b": 9.6, "c": 6.356}, "sites": [["Y", "4c", 0.0392, 0.25, 0.1407], ["Y", "8d", 0.1726, 0.0652, 0.6749], ["Rh", "4c", 0.3807, 0.25, 0.9435]], "relaxed_in": "r²SCAN", "starting_structure": "a calculated one from the Materials Project"}, "values": {"filled_shells": {"Y 4d": {"electrons_per_atom": 2.0, "centre_eV": -1.52, "lower_mark_eV": -3.1, "upper_mark_eV": -0.2}, "Rh 4d": {"electrons_per_atom": 8.4, "centre_eV": -2.68, "lower_mark_eV": -3.2, "upper_mark_eV": -2.0}}, "states_at_the_fermi_level_per_eV_per_atom": 0.91, "mean_states_per_eV_per_atom_in_ranges_from_the_fermi_level": {"−1.5 to 0 eV": 0.73, "−0.3 to 0 eV": 1.05, "0 to 0.3 eV": 0.89, "0 to 1.5 eV": 1.15}, "shares_at_the_fermi_level_percent": {"Y 4d": 78, "Rh 4d": 6, "the rest": 15}, "states_at_the_fermi_level_per_eV_per_atom_of_its_element": {"Y 4d": 0.95, "Rh 4d": 0.24}}, "ground_state": {"method": "r²SCAN", "program": "our DFT code", "energy_above_hull_meV_per_atom": 0, "magnetic_order": "ferromagnetic"}, "notes_on_the_results": {"notes": ["Within 1.5 eV of the Fermi level the density of states, per eV and atom and averaged over about 0.1 eV, is highest (1.48) at +1.45 eV. Within 1.5 eV of the Fermi level it is lowest (0.44) at −1.05 eV.", "The remaining notes are on the crystal's structure and ground state.", "DFT often gives a metal weak moments that the real one lacks, so this one's may not be real."]}, "run_times": {"this_property": ["Our DFT code, r²SCAN single point with density of states (16 atoms, 120 k-points, 693-point k-mesh for the density of states, spin-polarised): 1.9 min on 16 vCPUs (AMD EPYC)."]}}